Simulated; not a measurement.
{"formula": "MgMnGa4Se8", "space_group": "P-4", "property": "altermagnetism and spin splitting", "method": {"name": "r²SCAN+rVV10", "program": "dft", "known_error": "Its classing of a given order agreed with a second analysis for all 137 antiferromagnets in our tests, so it is as sure as the calculated order and structure."}, "notes": ["In the calculated order, spins are opposed in half of the Mn–Mn pairs at 5.68 Å and in all at 8.04 Å. The real crystal's pattern can be another.", "The remaining notes are on the crystal's structure and ground state.", "Without a U, the gap in r²SCAN+rVV10 of a compound with moments on an open d shell can be several times too narrow.", "r²SCAN+rVV10 can choose the wrong magnetic order, or give one to a crystal that really has none."], "values": {"is_altermagnet": false, "largest_spin_moment_within_a_sphere_μB": 4.28}, "structure": {"cell": {"a": 5.685, "c": 10.767}, "sites": [["Mg", "1a", 0, 0, 0], ["Mn", "1d", 0.5, 0.5, 0.5], ["Ga", "1b", 0, 0, 0.5], ["Ga", "1c", 0.5, 0.5, 0], ["Ga", "2g", 0, 0.5, 0.2508], ["Se", "4h", 0.2327, 0.2484, 0.634], ["Se", "4h", 0.2537, 0.73, 0.8636]], "relaxed_in": "r²SCAN+rVV10", "starting_structure": "a calculated one, made by putting other elements into a structure from the Materials Project or the Crystallography Open Database and relaxing it with the learned potential PET-OMat"}, "ground_state": {"method": "r²SCAN+rVV10", "program": "dft", "energy_above_hull_meV_per_atom": 0, "magnetic_order": "antiferromagnetic"}, "notes_on_the_results": {"notes": ["It isn't an altermagnet, since a translation takes one spin's atoms to the other's, which makes the two spins' bands the same at every k-point. None of the orders that were searched is one."]}}